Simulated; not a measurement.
{"title": "A matched pair for the selective deposition of HfO₂: HfCp(NMe₂)₃, with OctSH as the inhibitor, on Ru(0001) and on HfO₂", "precursor": "HfCp(NMe₂)₃ [(cyclopentadienyl)tris(dimethylamido)hafnium]", "inhibitor": "OctSH [1-octanethiol]", "co-reactant": "H₂O [water]", "series": ["Selective deposition: HfCp(NMe₂)₃ [(cyclopentadienyl)tris(dimethylamido)hafnium], after each inhibitor, on two surfaces. The first is bare Ru(0001), and the second is amorphous HfO₂ with 6.7 OH per nm²"], "method": "Plane-wave PAW DFT, on periodic slabs. Learned potentials quenched any glass and proposed the poses and paths, and r²SCAN+rVV10 refined the lowest, so it gives the structures, bond lengths and charges. The other functionals' energies are single points on those structures, with hybrids only where the slab has a gap. A lower pose or path may exist, and only a few sorts of first reaction were searched. On a layer those were up to three sorts at what is left of the surface, and one attack on the inhibitor.", "known_errors": "Such calculations failed our test of whether they predict a measured selectivity. A kinetic rule, which we fixed beforehand, turned their energies into a call of growth on one surface, on the other, or with no selectivity. It was right for 22 of 50 published cases (44%), where always saying “no selectivity” is right for 25. Of the 25 selective cases it got 6 and had 3 backwards, and it called 9 of the other 25 selective. Where all the functionals agreed it was right for 19 of 38. On 24 further cases it got 11, as does that same guess. This tests the slabs, the energies and that rule together, and says nothing of any one energy's accuracy. The simpler comparisons of rates that are given here weren't tested themselves, and neither they nor the methods' agreement should be read as a forecast of whether or where a film grows. Each surface is one small, ideal patch, which is taken to stay as it is. A rate is that of the most reactive site that was found, however scarce, so a face with few such sites can seem as reactive as one with many. Steps, grain boundaries, dirt, later reactions, the precursor's decomposition in the gas and the growth of nuclei are left out, so a ratio of first steps' rates isn't a film's selectivity. This method's transition states missed our check against measurements: r²SCAN+rVV10 put 18 of 19, mostly of small molecules on silicon and metals, lower against the gas than experiments do, and was off by 0.38 eV on average (76% of their mean size, or 3.7 decades in a rate at 250 °C), and rev-vdW-DF2 by 0.30 eV (59%). A second check judged r²SCAN+rVV10's mean errors by pass marks that we fixed beforehand. Its measurements are mostly of small molecules, and its desorptions mostly of weakly bound ones, near 200 K. The 55 free-energy barriers to desorption from metals were 22% off, mostly too high, which passes, but is no better than guessing one value for all (rev-vdW-DF2 was 30% off, mostly too low, and misses). Without Au and Ag r²SCAN+rVV10's error is 32%, which would miss. The 31 on bare oxides and graphite were 18% off, which passes (rev-vdW-DF2 was 29% off, and misses). The 20 prefactors of desorption were 1.5 decades off, mostly too high, which only just passes, but is no better than guessing one value for all. The 16 free-energy barriers to a first reaction on metals were 26% off, mostly too low, which misses (rev-vdW-DF2 was 26% off, mostly too low, and misses). The 14 free-energy barriers to a layer's decomposition on metals were 51% off, mostly too high, which misses, and is no better than guessing one value for all (rev-vdW-DF2 was 50% off, and misses). The worst was four times too high, in a perfect layer that left its fragments no free site, and 3 more layers gave no value. The 10 chances that a precursor reacts at a collision were 4.2 decades off, too high in 8, which misses, and is no better than guessing one value for all (rev-vdW-DF2 was 4.0 decades off, too high in 8, and misses). About half of those references are our estimates from the dose that saturates a face, whereas the calculation is for its best site. The 12 chances that H₂ or CH₄ reacts at a collision with a metal were 1.6 decades off, too high in 12, which passes (rev-vdW-DF2 was 1.0 decades off, too high in 10, and passes). The 43 full layers' densities were 27% off, which misses. On metals the outcome was right for 42 of 43 molecules that react on heating, and 18 of 27 that leave whole, which misses. Another 5 of its slowest cases hadn't ended. No rate was checked for a precursor of Mo, Ru or Hf, on a native oxide, or for any precursor on a layer.", "definitions": "Energies are electronic ones, in eV, with no zero-point term. A binding energy, a top and a reaction energy count from the surface and the molecule apart, and are negative where they lie lower. A reaction's top is its highest saddle, or what stands in for one, and its products may lie higher still. Its barrier is that top above the whole molecule's bound state, as it's given. No barrier was searched between that state and the gas or a path's start, so the desorption barrier is taken as the binding's size. A reaction's values are those of the site where its path was followed, and its product may lie lower at another. A table of the fastest reaction's rates takes each method's own fastest at each temperature. But on a layer each reaction's way in from the gas was followed too, and gives the top where it's the harder step. A layer's loss counts from the intact layer, with any co-reactant apart. It's that of one of the better-held molecules, so a weaker one may go sooner, and the last ones later. A method that has no value for it is given r²SCAN+rVV10's in the fates. Those and the uptakes are a freshly dosed layer's, before any co-reactant. A star marks what is bound to the surface, and ·H a molecule or ligand that has taken up a hydrogen.", "rates": {"about": "Rates are by transition-state theory, from each named method's energies on r²SCAN+rVV10's structures, with a value for each temperature. The spread is the range of the methods' logarithms. rev-vdW-DF2 and optB88-vdW are close kin, so their agreement shows little. Gases are ideal, with their translation, rigid rotation, symmetry number and spin. Calculated vibrations are r²SCAN+rVV10's harmonic ones, of the whole molecule and of the surface's light atoms that it engages. A small imaginary one counts as real, and any under 50 cm⁻¹ is raised to that. Estimated vibrations come from a rule of ours, which turns a gas's rigid motions into soft vibrations and is fitted to calculated ones, so their prefactors are only typical ones. On 919 calculated states, most of them outside that fit, it misses the free energy's thermal part by 12% on average (about 13-fold in a rate at 280 °C), and by far more with bulky ligands, so it's shifted to match a like calculated state where there is one. For a bulky precursor that is bonded or reacting on an insulator's layer, that shift instead comes from fits of ours to how tightly its structure is held, made on about 4,000 calculated states. With each face left out in turn, they miss those states' thermal part by 5% on average (about threefold in a rate at 250 °C). They're less sure in the most crowded states, and at a top that is no saddle. On a conductor's layer the same fits are used, and are less sure, since they were made on insulators. They're corrected there by half of their mean miss on the clean face, for that precursor or else for others. Every site is taken to cover 0.2 nm², to match the calculated one, to ignore its neighbours and to trap each molecule that strikes it while it's empty. Desorption follows from that by detailed balance. “At once” marks a constant over kT/h, about 10¹³ s⁻¹, where this theory fails and no spread is given. A reaction's rate is how fast an unreacted site is converted for good, if that were its only reaction. A product can fall back until its by-product leaves, or until a further step uses it up, which is assumed to take a second. Only the time that a site spends unreacted is counted, so a rate can exceed that step's. A reaction with no barrier, whose product lies below the bound molecule, is taken straight from the gas, with no wait as that molecule, so its rate is an upper limit. A layer's group that leaves as a molecule counts as lost only once it's in the gas. An H atom that splits off an arriving molecule on a metal is assumed not to return. The rate includes the wait for a molecule, so it can't exceed the collisions, and methods that all reach that limit may still differ on the barrier. Tunnelling, other conformers and a weakly bound molecule's free gliding are left out, so the spread isn't the whole error. These are single steps on an ideal face, and not rates of growth.", "celsius": [150, 250, 350], "pressures_Pa": {"precursor": 10, "inhibitor": 100, "co-reactant": 100}}, "surfaces": {"Ru(0001)": {"is": "bare Ru(0001)", "work_function_eV": {"r²SCAN+rVV10": 5.15}}, "HfO₂": {"is": "amorphous HfO₂ with 6.7 OH per nm²", "note": "This is one patch of 1.2 nm² of one glass, whose sites differ from each other and from other patches'.", "slab's_band_edges_from_the_vacuum_eV": {"r²SCAN+rVV10": {"highest_filled": -5.69}, "HSE06-D3(BJ)": {"highest_filled": -6.39, "lowest_empty": -1.07}}}}, "precursor_on_the_clean_surfaces": {"HfO₂": {"cell": "1.19 nm², 105 atoms before the gas, 1×1 k-points and 540 eV", "doubts": ["Some of these results are doubtful; see the notes after them."], "whole_molecule": {"held_by": "1 bond between its Hf and the face's O, 1 bond between its N and the face's Hf and 1 hydrogen bond between its N and the face's H", "shortest_distances_Å": {"its Hf to the face's O": 2.12, "its N to the face's Hf": 2.43, "its N to the face's H": 1.7}, "its_most_stretched_bond": "Hf–N, by 14%", "bader_charge_of_the_bound_molecule_e": 0.07, "binding_energy_eV": {"r²SCAN+rVV10": -1.75, "rev-vdW-DF2": -1.42, "optB88-vdW": -1.76, "HSE06-D3(BJ)": -1.78, "ωB97M-V": -1.88, "spread": "0.46 eV (26%)"}, "vibrations": "calculated"}, "fastest_reaction_by_r²SCAN+rVV10_at_250_C": {"equation": "O–H* + HfCp(NMe₂)₃ → O–Hf(C₅H₅)(NMe₂)₂* + HNMe₂", "doubts": ["Some of these results are doubtful; see the notes after them."], "sort": "exchange of its NMe₂ with the face's O–H", "lengths_at_its_top_Å": {"O–H, parting": 1.12, "H–N, forming": 1.45, "Hf–O, forming": 2.11}, "reaction_energy_with_the_by_product_in_the_gas_eV": {"r²SCAN+rVV10": -1.68, "optB88-vdW": -1.63, "HSE06-D3(BJ)": -1.87, "ωB97M-V": -1.83}, "the_same_with_the_product_settled_to_a_lower_form_which_the_rates_do_not_use_eV": {"r²SCAN+rVV10": -1.89, "rev-vdW-DF2": -1.62, "optB88-vdW": -1.85, "HSE06-D3(BJ)": -2.09, "ωB97M-V": -2.02, "spread": "0.47 eV (25%)"}, "desorption_barrier_of_the_by_product_eV": {"r²SCAN+rVV10": 0.79, "rev-vdW-DF2": 0.63, "optB88-vdW": 0.79, "HSE06-D3(BJ)": 0.6, "ωB97M-V": 0.87, "spread": "0.27 eV (34%)"}, "vibrations": "calculated", "log10_prefactor_per_second_at_250_C": 12.5, "notes_on_the_results": {"doubts": ["Another proposed path, which might be lower, came to nothing in DFT."]}}, "other_reactions": [{"equation": "HfCp(NMe₂)₃ → Hf(C₅H₅)(NMe₂)₂* + NMe₂*", "doubts": ["Some of these results are doubtful; see the notes after them."], "notes_on_the_results": {"doubts": ["No barrier was found.", "At 250 °C its product mostly falls back.", "On its path the molecule comes near its periodic image, so the values include that contact.", "Its reaction energy is that of a lower form of the product, to which no way was calculated."]}}, {"equation": "O–H* + HfCp(NMe₂)₃ → O–Hf(NMe₂)₃* + CpH", "doubts": ["Some of these results are doubtful; see the notes after them."], "r²SCAN+rVV10": {"reaction_energy_with_the_by_product_in_the_gas_eV": -0.36, "the_same_with_the_product_settled_to_a_lower_form_which_the_rates_do_not_use_eV": -1.19}, "notes_on_the_results": {"doubts": ["On its path the molecule comes near its periodic image, so the values include that contact."]}}], "notes_on_the_results": {"doubts": ["The face has rearranged under the bound molecule, in that 1 of its Hf–O bonds parted. The binding includes that, and no barrier to it was searched for."]}}}, "inhibitor_on_the_clean_surfaces": {"Ru(0001)": {"cell": "1.57 nm², 100 atoms before the gas, 3×3 k-points and 510 eV", "doubts": ["Some of these results are doubtful; see the notes after them."], "whole_molecule": {"held_by": "2 bonds between its S and the face's Ru", "shortest_distances_Å": {"its S to the face's Ru": 2.3}, "bader_charge_of_the_bound_molecule_e": -0.07, "binding_energy_eV": {"r²SCAN+rVV10": -2.66, "rev-vdW-DF2": -2.24, "optB88-vdW": -2.25, "spread": "0.42 eV (16%)"}, "vibrations": "calculated", "desorption": {"log10_prefactor_per_second_at_250_C": 20.3, "log10_rate_constant_per_second": {"r²SCAN+rVV10": [-11.7, -5.6], "rev-vdW-DF2": [-6.7, -1.5, 1.9], "optB88-vdW": [-6.8, -1.6, 1.9]}}}, "fastest_reaction_by_r²SCAN+rVV10_at_250_C": {"equation": "OctSH → C₈H₁₇S* + H*, by S–H scission", "doubts": ["Some of these results are doubtful; see the notes after them."], "sort": "scission of its S–H bond", "bader_charge_of_the_gas's_atoms_at_its_end_e": -0.61, "reaction_energy_eV": {"r²SCAN+rVV10": -3.98, "rev-vdW-DF2": -3.48, "optB88-vdW": -3.44, "spread": "0.54 eV (14%)"}, "vibrations": "calculated", "notes_on_the_results": {"doubts": ["No barrier was found on the path to its product, so its rate is an upper limit.", "Its reaction energy is that of a lower form of the product, to which no way was calculated."]}}, "other_reactions": [{"equation": "OctSH → C₈H₁₇S* + H*, by C–H scission", "doubts": ["Some of these results are doubtful; see the notes after them."], "r²SCAN+rVV10": {"reaction_energy_eV": -2.89}, "notes_on_the_results": {"doubts": ["Its reaction energy is that of a lower form of the product, to which no way was calculated."]}}], "notes_on_the_results": {"doubts": ["The bound molecule comes within 2.2 Å of its periodic image, so its energy includes that contact."]}}, "HfO₂": {"cell": "2.39 nm², 210 atoms before the gas, 1×1 k-points and 540 eV", "whole_molecule": {"held_by": "1 bond between its S and the face's Hf", "shortest_distances_Å": {"its S to the face's Hf": 2.94}, "bader_charge_of_the_bound_molecule_e": 0.03, "binding_energy_eV": {"r²SCAN+rVV10": -1.53, "rev-vdW-DF2": -1.27, "optB88-vdW": -1.67, "HSE06-D3(BJ)": -1.76, "ωB97M-V": -1.65, "spread": "0.49 eV (32%)"}, "vibrations": "calculated", "desorption": {"log10_prefactor_per_second_at_250_C": 19.5, "log10_rate_constant_per_second": {"r²SCAN+rVV10": [2.5, 5.8, 8.0], "rev-vdW-DF2": [5.6, 8.3, 10.1], "optB88-vdW": [0.9, 4.5, 6.9], "HSE06-D3(BJ)": [-0.3, 3.5, 6.1], "ωB97M-V": [1.1, 4.6, 7.0], "spread": [5.9, 4.8, 4.0]}}}, "fastest_reaction_by_r²SCAN+rVV10_at_250_C": {"equation": "OH* + OctSH → C₈H₁₇S* + H₂O", "doubts": ["Some of these results are doubtful; see the notes after them."], "sort": "condensation of its S–H with the face's O–H group", "lengths_at_its_top_Å": {"S–H, parting": 1.59, "H–O, forming": 1.31, "Hf–S, forming": 2.83}, "reaction_energy_with_the_by_product_in_the_gas_eV": {"r²SCAN+rVV10": -0.26, "rev-vdW-DF2": -0.06, "optB88-vdW": -0.33, "HSE06-D3(BJ)": -0.6, "ωB97M-V": -0.36, "spread": "0.54 eV (208%)"}, "desorption_barrier_of_the_by_product_eV": {"r²SCAN+rVV10": 0.95, "rev-vdW-DF2": 0.84, "optB88-vdW": 0.92, "HSE06-D3(BJ)": 0.87, "ωB97M-V": 0.93, "spread": "0.11 eV (12%)"}, "vibrations": "calculated", "log10_prefactor_per_second_at_250_C": 12.2, "notes_on_the_results": {"doubts": ["Its rate has the by-product leave before the product takes its settled form. If the two go together, the reaction may last more readily than its rate says, by up to 1.4 decades in r²SCAN+rVV10 at 250 °C.", "A path with a saddle 0.16 eV lower was passed over, for its poorer product or its other stages."]}}, "other_reactions": [{"equation": "OctSH → C₈H₁₇S* + H*, by S–H scission", "doubts": ["Some of these results are doubtful; see the notes after them."], "r²SCAN+rVV10": {"reaction_energy_eV": -1.16}, "notes_on_the_results": {"doubts": ["At 250 °C its product mostly falls back.", "Its product is only a shoulder just past the saddle, and no settled form of it was found."]}}]}}, "inhibitor_layers": {"Ru(0001)": {"form": "a layer of C₈H₁₇S from OctSH, held by S–Ru bonds (OctSH → C₈H₁₇S* + ½ H₂)", "molecules_in_the_cell": 9, "molecules_per_nm2": 5.7, "height_Å": 13.1, "bonds_to_the_face": {"S–Ru": {"for_each_molecule": 3.0, "mean_Å": 2.38}}, "share_of_the_face_hidden_from_above": 0.99, "widest_opening_from_above_Å": 0.4, "widest_opening_with_one_missing_Å": 2.5, "energy_of_adding_the_first_eV": {"r²SCAN+rVV10": -3.48, "rev-vdW-DF2": -3.05, "optB88-vdW": -3.08, "spread": "0.43 eV (12%)"}, "loss_by_heat": {"equation": "C₈H₁₇S* → C₈H₁₇* + S*", "doubts": ["Some of these results are doubtful; see the notes after them."], "reaction_energy_eV": {"r²SCAN+rVV10": 0.49, "rev-vdW-DF2": 0.42, "optB88-vdW": 0.37, "spread": "0.12 eV (24%)"}, "vibrations": "calculated and estimated", "log10_rate_of_crossing_its_top_per_molecule_per_second": {"r²SCAN+rVV10": [4.2, 6.0, 7.1], "rev-vdW-DF2": [5.4, 6.9, 7.9], "optB88-vdW": [5.4, 6.9, 8.0], "spread": [1.2, 0.9, 0.9]}, "notes_on_the_results": {"doubts": ["By r²SCAN+rVV10 at 250 °C its product mostly falls back, so its rate of crossing is an upper limit on its decomposing by this path.", "In C₈H₁₇S* → C₈H₁₇* + S* nothing was followed to the gas. Its products lie where the path ended, which may be far above their lowest places. So the molecule may decompose nearly as fast as it crosses that top.", "The layer is crowded, in that its weakest molecule gains 1.1 eV less than a lone one in r²SCAN+rVV10. Any one molecule's loss can relieve that, so a fast loss may only thin the layer."]}}, "loss_by_H₂O": {"equation": "C₈H₁₇S* + H₂O → OctSH + OH*", "doubts": ["Some of these results are doubtful; see the notes after them."], "note": "In r²SCAN+rVV10 its top is crossed far faster than this, and the rate is set by the escape of what leaves.", "reaction_energy_with_the_by_product_adsorbed_eV": {"r²SCAN+rVV10": 1.61, "rev-vdW-DF2": 1.64, "optB88-vdW": 1.52, "spread": "0.12 eV (7%)"}, "reaction_energy_with_the_by_product_in_the_gas_eV": {"r²SCAN+rVV10": 2.78, "rev-vdW-DF2": 2.59, "optB88-vdW": 2.93, "spread": "0.34 eV (12%)"}, "the_same_with_the_product_settled_to_a_lower_form_which_the_rates_do_not_use_eV": {"r²SCAN+rVV10": 2.42, "rev-vdW-DF2": 2.25, "optB88-vdW": 2.61, "spread": "0.36 eV (15%)"}, "vibrations": "calculated", "notes_on_the_results": {"doubts": ["The layer is crowded, in that its weakest molecule gains 1.1 eV less than a lone one in r²SCAN+rVV10. Any one molecule's loss can relieve that, so a fast loss may only thin the layer."]}}}, "HfO₂": {"height_Å": 8.6, "bonds_to_the_face": {"S–Hf": {"for_each_molecule": 1.6, "mean_Å": 2.61}}, "share_of_the_face_hidden_from_above": 1.0, "widest_opening_from_above_Å": 0.0, "widest_opening_with_one_missing_Å": 0.5, "face's_protons_left_in_the_cell": {"O–H": 3}, "energy_of_adding_the_first_eV": {"r²SCAN+rVV10": -0.59, "rev-vdW-DF2": -0.44, "optB88-vdW": -0.72, "HSE06-D3(BJ)": -0.98, "ωB97M-V": -0.67, "spread": "0.54 eV (92%)"}, "loss_by_heat": {"equation": "C₈H₁₇S* + H* → OctSH", "doubts": ["Some of these results are doubtful; see the notes after them."], "reaction_energy_with_the_by_product_in_the_gas_eV": {"r²SCAN+rVV10": 1.24, "rev-vdW-DF2": 1.11, "optB88-vdW": 1.56, "HSE06-D3(BJ)": 1.23, "ωB97M-V": 1.45, "spread": "0.45 eV (36%)"}, "vibrations": "calculated", "log10_rate_per_molecule_per_second": {"r²SCAN+rVV10": [3.5, 6.7, 8.7], "rev-vdW-DF2": [4.5, 7.5, 9.2], "optB88-vdW": [2.7, 5.5], "HSE06-D3(BJ)": [7.2, 8.8], "ωB97M-V": [0.7, 4.4, 6.9]}, "notes_on_the_results": {"doubts": ["The layer is crowded, in that its weakest molecule gains 0.5 eV less than a lone one in r²SCAN+rVV10. Any one molecule's loss can relieve that, so a fast loss may only thin the layer."]}}, "loss_by_H₂O": {"equation": "C₈H₁₇S* + H₂O → OctSH + OH*", "doubts": ["Some of these results are doubtful; see the notes after them."], "reaction_energy_with_the_by_product_in_the_gas_eV": {"r²SCAN+rVV10": 0.23, "rev-vdW-DF2": 0.32, "optB88-vdW": 0.7, "HSE06-D3(BJ)": 0.38, "ωB97M-V": 0.38, "spread": "0.47 eV (204%)"}, "vibrations": "calculated", "notes_on_the_results": {"doubts": ["The layer is crowded, in that its weakest molecule gains 0.5 eV less than a lone one in r²SCAN+rVV10. Any one molecule's loss can relieve that, so a fast loss may only thin the layer."]}}, "notes_on_the_results": {"doubts": ["At 200 °C, with the inhibitor at 100 Pa and what it gives off at 0.1 Pa, this layer's free energy is about 0.6 eV a cell above that of a layer of 4 molecules, by r²SCAN+rVV10 and a lone molecule's thermal terms. So it would fill only with more of the inhibitor, or less of that gas."]}}}, "precursor_on_a_full_layer": {"Ru(0001)": {"note": "These take the layer as given, though r²SCAN+rVV10 doesn't show it to stay at 150 or 250 or 350 °C.", "cell": "1.57 nm², with 334 atoms in the slab and its layer, 2×2 k-points and a cutoff of 510 eV", "whole_molecule": {"held_by": "no bond or hydrogen bond, going by distances", "height_of_its_Hf_above_the_undisturbed_layer's_highest_heavy_atom_Å": 3.9, "bader_charge_of_the_bound_molecule_e": 0.01, "binding_energy_eV": {"r²SCAN+rVV10": -0.52, "rev-vdW-DF2": -0.44, "optB88-vdW": -0.72, "spread": "0.28 eV (54%)"}, "vibrations": "estimated", "desorption": {"log10_rate_constant_per_second": {"r²SCAN+rVV10": ["at once", "at once", "at once"], "rev-vdW-DF2": ["at once", "at once", "at once"], "optB88-vdW": [11.9, "at once", "at once"]}}}}, "HfO₂": {"note": "These take the layer as given, though r²SCAN+rVV10 doesn't show it to stay at 150 or 250 or 350 °C.", "cell": "1.19 nm², with 225 atoms in the slab and its layer, 1×1 k-points and a cutoff of 540 eV", "not_searched": ["The clean face's reaction O–H* + HfCp(NMe₂)₃ → O–Hf(NMe₂)₃* + CpH wasn't searched here.", "The clean face's reaction HfCp(NMe₂)₃ → Hf(C₅H₅)(NMe₂)₂* + NMe₂* wasn't searched here."], "whole_molecule": {"held_by": "no bond or hydrogen bond, going by distances", "shortest_distances_Å": {"its Hf to an inhibitor's H": 3.22}, "height_of_its_Hf_above_the_undisturbed_layer's_highest_heavy_atom_Å": 2.1, "bader_charge_of_the_bound_molecule_e": 0.01, "binding_energy_eV": {"r²SCAN+rVV10": -0.71, "rev-vdW-DF2": -0.64, "optB88-vdW": -0.98, "HSE06-D3(BJ)": -0.67, "spread": "0.34 eV (48%)"}, "vibrations": "estimated", "desorption": {"log10_rate_constant_per_second": {"r²SCAN+rVV10": [12.0, "at once", "at once"], "rev-vdW-DF2": [12.9, "at once", "at once"], "optB88-vdW": [8.7, 10.7, 12.1], "HSE06-D3(BJ)": [12.5, "at once", "at once"], "spread": [4.2, null, null]}}}}}, "precursor_on_a_layer_with_one_molecule_missing": {"Ru(0001)": {"note": "These take the layer as given, though r²SCAN+rVV10 doesn't show it to stay at 150 or 250 or 350 °C.", "cell": "1.57 nm², with 308 atoms in the slab and its layer, 2×2 k-points and a cutoff of 510 eV", "whole_molecule": {"held_by": "no bond or hydrogen bond, going by distances", "shortest_distances_Å": {"its Hf to an inhibitor's H": 3.36}, "height_of_its_Hf_above_the_undisturbed_layer's_highest_heavy_atom_Å": 3.9, "bader_charge_of_the_bound_molecule_e": 0.01, "binding_energy_eV": {"r²SCAN+rVV10": -0.6, "rev-vdW-DF2": -0.54, "optB88-vdW": -0.81, "spread": "0.27 eV (45%)"}, "vibrations": "estimated", "desorption": {"log10_rate_constant_per_second": {"r²SCAN+rVV10": ["at once", "at once", "at once"], "rev-vdW-DF2": ["at once", "at once", "at once"], "optB88-vdW": [10.8, 12.4, "at once"]}}}, "notes_on_the_results": {"doubts": ["The search met a form of the layer that lies 0.45 eV below the one that it was given, and its energies count from that."]}}, "HfO₂": {"note": "These take the layer as given, though r²SCAN+rVV10 doesn't show it to stay at 150 or 250 or 350 °C.", "cell": "1.19 nm², with 201 atoms in the slab and its layer, 1×1 k-points and a cutoff of 540 eV", "doubts": ["Some of these results are doubtful; see the notes after them."], "not_searched": ["The clean face's reaction O–H* + HfCp(NMe₂)₃ → O–Hf(NMe₂)₃* + CpH wasn't searched here.", "The clean face's reaction HfCp(NMe₂)₃ → Hf(C₅H₅)(NMe₂)₂* + NMe₂* wasn't searched here."], "whole_molecule": {"held_by": "no bond or hydrogen bond, going by distances", "shortest_distances_Å": {"its Hf to an inhibitor's H": 3.3}, "height_of_its_Hf_above_the_undisturbed_layer's_highest_heavy_atom_Å": 0.4, "bader_charge_of_the_bound_molecule_e": 0.02, "binding_energy_eV": {"r²SCAN+rVV10": -0.79, "rev-vdW-DF2": -0.72, "optB88-vdW": -1.09, "HSE06-D3(BJ)": -0.78, "ωB97M-V": -0.93, "spread": "0.37 eV (47%)"}, "vibrations": "estimated", "desorption": {"log10_prefactor_per_second_at_250_C": 19.1, "log10_rate_constant_per_second": {"r²SCAN+rVV10": [11.0, 12.6, "at once"], "rev-vdW-DF2": [11.8, "at once", "at once"], "optB88-vdW": [7.5, 9.7, 11.2], "HSE06-D3(BJ)": [11.2, 12.7, "at once"], "ωB97M-V": [9.4, 11.3, 12.5], "spread": [4.3, null, null]}}}, "notes_on_the_results": {"doubts": ["The search took the layer to a lower form. Relaxed alone in r²SCAN+rVV10, it lies 0.11 eV lower for the bound precursor, and that energy counts from it. No barrier to the layer's change was calculated."]}}}, "comparison": {"about": "These are calculated steps on ideal slabs, and no forecast of whether or where a film grows, even where the methods agree. A rule that we built on such steps called 22 of 50 published cases of selective deposition rightly (44%), where always saying “no selectivity” gets 25. What follows comes from the same states as the rates above. The precursor's uptake is how often an empty site gains it for at least a second. Where the bound molecule stays that long, every collision is assumed to count, less any that a calculated saddle before that state turns back. Otherwise it's the collisions times the chance of its likeliest reaction that leaves its central atom there. It has a range where a product can fall back or carry that atom off, or where the whole molecule, if it ignored its neighbours, would fill most sites but leaves within a second, as the further step that uses that state up takes a second or no time. Where r²SCAN+rVV10 has a by-product leave within that second, its calculated exit is the further step, and gives no range. By our own criterion the inhibitor stays where a lone molecule takes the layer's form within 100 s at 100 Pa, and then can't return to the gas within a second. A form that loses an H to a metal, or an acidic one to a bare metallic nitride's N or a metal's adsorbed O (whose hop to the metal is assumed), stays instead unless it's over 0.2 eV uphill in free energy, with that H adsorbed or gone as H₂ at 0.1 Pa, and always where we lack the H's energy. The layer is then taken to be complete, unless heat removes one of its molecules, or takes one over the top of a scission on a metal (other than a β hydrogen's), within a second, which may only thin it, and the precursor then has no rate. Nor has it where a form that wouldn't last crosses such a top, or loses one of two fragments other than H, sooner than it returns to the gas. Otherwise, where no form stays the surface is taken to be clean, though a few molecules may still break there, and where only another form does, whose layer wasn't calculated, the precursor has no rate. A layer is full by our own cut-off on what a further molecule gains, and a missing molecule's site is as it was before the inhibitor came. Further bonds, cross-links and reactions of a molecule's leftover ligands are left out, and only a few sorts of loss were searched. A form that has given off a by-product is assumed not to return, though on a hydroxylated oxide it might, by taking a neighbouring OH's proton.", "the_inhibitor's_fate": {"Ru(0001)": {"r²SCAN+rVV10": ["thins or decomposes", "thins or decomposes", "thins or decomposes"], "rev-vdW-DF2": ["thins or decomposes", "thins or decomposes", "thins or decomposes"], "optB88-vdW": ["thins or decomposes", "thins or decomposes", "thins or decomposes"]}, "HfO₂": {"r²SCAN+rVV10": ["thins or decomposes", "thins or decomposes", "thins or decomposes"], "rev-vdW-DF2": ["thins or decomposes", "thins or decomposes", "thins or decomposes"], "HSE06-D3(BJ)": ["thins or decomposes", "thins or decomposes", "thins or decomposes"], "ωB97M-V": ["thins or decomposes", "thins or decomposes", "thins or decomposes"]}}, "log10_of_the_precursor's_uptake_on_Ru(0001)_over_that_on_HfO₂": {"without the inhibitor": {"r²SCAN+rVV10": [0.0, 0.0, 0.0], "rev-vdW-DF2": [0.0, 0.0, 0.3], "optB88-vdW": [0.0, 0.0, 0.0], "spread": [0.0, 0.0, 0.3]}}, "at_250_C": {"the inhibitor": "By r²SCAN+rVV10, on Ru(0001) the inhibitor thins or decomposes, and on HfO₂ it thins or decomposes. On Ru(0001) heat breaks up a better-held molecule of the layer in very roughly 10^-6 s (C₈H₁₇S* → C₈H₁₇* + S*, +0.5 eV), though its fragments may rejoin. What that leaves can differ from the calculated gap. On HfO₂ heat removes a better-held molecule of the layer in about 10^-7 s (C₈H₁₇S* + H* → OctSH, +1.2 eV). What that leaves can differ from the calculated gap. On HfO₂ H₂O removes a better-held molecule of the layer in about 10^-4 s (C₈H₁₇S* + H₂O → OctSH + OH*, +0.2 eV), which may only thin it, as it's crowded. What that leaves can differ from the calculated gap.", "without the inhibitor": "By r²SCAN+rVV10, on Ru(0001) the precursor binds by 3.5 eV and stays, and is assumed to be taken up at every collision, which is an upper limit, as any barrier on its way in is left out. On HfO₂ the precursor is taken up by reacting (O–H* + HfCp(NMe₂)₃ → O–Hf(C₅H₅)(NMe₂)₂* + HNMe₂), at about 10^4 s⁻¹. Its calculated uptake is within tenfold on the two by all 3 methods. It's over 1 s⁻¹ on both by all 3 methods."}}, "run_times": {"about": "Measured hours of all the calculations that this pair draws on, most of which other records share. A card is a GPU.", "programs": ["dft", "dft", "PET-MAD-S 1.6.0", "dft-python", "simple-dftd3 1.7"], "r²SCAN+rVV10": {"core_hours": 3350.28, "card_hours": 0.13}, "rev-vdW-DF2": {"core_hours": 451.82}, "optB88-vdW": {"core_hours": 401.35}, "HSE06-D3(BJ)": {"core_hours": 265.12, "card_hours": 0.11}, "ωB97M-V": {"core_hours": 1093.46, "card_hours": 0.26}, "searches, and other runs": {"core_hours": 2210.92, "card_hours": 0.39}}}